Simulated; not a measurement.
{"formula": "Mg2CdO3", "space_group": "P-3m1", "property": "large polarons", "method": {"name": "r²SCAN, by Fröhlich's model and Feynman's solution of it, from the band masses, the Born charges and the vibrations at Γ", "program": "dft", "known_error": "In our tests on six simple semiconductors and halides, the electrons' coupling lay within 20% of the value that follows from measurements in five (listed by Devreese, arXiv:cond-mat/0004497) and was half of it in CuCl (whose measured phonon we took from memory), and holes, edges of d or f bands and compounds of Pb, Bi or Po weren't tested."}, "notes": ["Masses are in electron masses, at the polar phonons' energy from each band edge, and α is the Fröhlich coupling. The model leaves out short-range forces, which can trap a carrier whatever its α.", "Here k is in the reciprocal vectors of the cell that is given.", "The remaining notes are on the crystal's structure and ground state.", "The gap in r²SCAN is typically 20 to 30% too narrow, by our tests."], "structure": {"cell": {"a": 3.08, "c": 7.702}, "sites": [["Mg", "2d", "1/3", "2/3", 0.344], ["Cd", "1a", 0, 0, 0], ["O", "1b", 0, 0, 0.5], ["O", "2d", "1/3", "2/3", 0.8055]], "relaxed_in": "r²SCAN", "starting_structure": "a calculated one from the Open Quantum Materials Database"}, "values": {"electron_frohlich_coupling": 1.48, "electron_polaron_binding_meV": 111, "electron_polaron_mass_m_e": 0.43, "hole_frohlich_coupling": null, "hole_polaron_binding_meV": null, "hole_polaron_mass_m_e": null, "mean_longitudinal_polar_phonon_meV": 73}, "ground_state": {"method": "r²SCAN", "program": "dft", "energy_above_hull_meV_per_atom": 53, "magnetic_order": "none"}, "notes_on_the_results": {"notes": ["ε∞ is 3.78 and ε₀ is 13.0, and 1/ε∞ − 1/ε₀, as a mean over directions, is 0.188. The longitudinal polar modes that screen most lie at about 78 meV.", "Electrons, at Γ: the conductivity mass is 0.33, and α uses ⟨√m⟩² = 0.33. Summed over the polar modes, α is 1.48, and with a mean phonon of 73 meV the length √(ħ/2mω) is 12.6 Å. The polaron is bound by 111 meV, and its mass is 0.43.", "Holes, at A: the conductivity mass is 2.3, and α uses ⟨√m⟩² = 1.8, over 2 bands. Summed over the polar modes, α is 3.47, and with a mean phonon of 73 meV the length √(ħ/2mω) is 5.3 Å. The polaron is bound by 268 meV, and its mass is 5.4. The bands' mixing, which is left out, would make the polaron heavier. By direction and band, the masses run from about 0.42 to 4.4 or more, so one mass stands for them only roughly. So heavy a carrier, with so short a length, may really be a small polaron, which this model doesn't describe. None of these numbers for the holes counts as a value, since in r²SCAN another valley at a point near k = (0.14, 0.14, 0), or a flat stretch of the band, lies within 0.05 eV of their edge, and the model leaves that out."]}, "run_times": {"this_property": ["r²SCAN DFPT Γ-point phonons, permittivity and Born charges with their ground state (6 atoms, 243 k-points, further k-points of its own for the field's response): 14 s on 16 vCPUs (AMD EPYC).", "r²SCAN single point with band energies, 5 runs (6 atoms, 144 k-points): from 4 s (bands at 6 k-points) to 6 s (bands at 56 k-points) on 4 vCPUs (AMD EPYC), summing to 24 s.", "Together these used 5.3 vCPU-minutes."]}}